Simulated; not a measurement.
{"formula": "BaSn5Te6", "space_group": "C2/m", "property": "effective masses", "method": {"name": "r²SCAN+rVV10 without spin–orbit coupling or phonons, as the bare bands' conductivity masses, averaged over each edge's carriers at 300 K", "program": "The DFT code and BoltzTraP2 26.3.1", "known_error": "In our tests against HSE06 with spin–orbit coupling, r²SCAN's mean masses were 8% off for the electrons of 12 semiconductors and 13% off for the holes of nine, which were mostly too light."}, "notes": ["A carrier's mass is the harmonic mean over directions.", "The distance to the next band is the least at one k-point, among the states within 0.1 eV of the edge.", "Spin–orbit coupling on its heavy atoms can change the masses markedly.", "Coordinates of k are in the reciprocal axes of the conventional cell.", "The remaining notes are on the crystal's structure and ground state.", "Without spin–orbit coupling, a narrow gap in r²SCAN+rVV10 of a compound of Sb, Te, Hg or Tl can be too wide as well as too narrow.", "With spin–orbit coupling a gap in r²SCAN+rVV10 is usually too narrow, so it needn't be nearer the real one than the gap without."], "values": {"electron_mass_mₑ": 0.17, "electron_masses_by_direction_mₑ": {"at 3° from [10−1]": 0.084, "at 3° from [101]": 0.34, "along b": 0.37}, "electron_density_of_states_mass_mₑ": 0.29, "effective_density_of_conduction_states_at_300_K_per_cm3": 3.9e+18, "conduction_bottom_at": "zone-boundary point k = (0, 1, 0)", "distance_to_the_next_conduction_band_eV": 0.2, "hole_mass_mₑ": 0.15, "hole_masses_by_direction_mₑ": {"at 4° from the normal to the ab plane": 0.11, "along b": 0.15, "at 4° from a": 0.23}, "hole_density_of_states_mass_mₑ": 0.16, "effective_density_of_valence_states_at_300_K_per_cm3": 1.7e+18, "valence_top_at": "zone-boundary point k = (0, 1, 0)", "distance_to_the_next_valence_band_eV": 0.22}, "structure": {"cell": {"a": 7.958, "b": 13.688, "c": 7.897, "beta": 109.41}, "sites": [["Ba", "2a", 0, 0, 0], ["Sn", "2d", 0, 0.5, 0.5], ["Sn", "4g", 0, 0.3349, 0], ["Sn", "4h", 0, 0.1647, 0.5], ["Te", "4i", 0.267, 0, 0.747], ["Te", "8j", 0.2378, 0.3254, 0.7396]], "relaxed_in": "r²SCAN+rVV10", "starting_structure": "a calculated one from the Alexandria database"}, "ground_state": {"method": "r²SCAN+rVV10", "program": "dft", "energy_above_hull_meV_per_atom": 41, "magnetic_order": "none"}, "notes_on_the_results": {"notes": ["The interpolation failed our checks on a uniform k-mesh of 135 points, so these masses are from one of 448, with any finer points near the band edges."]}, "run_times": {"this_property": ["r²SCAN+rVV10 single point with band energies, 12 runs (12 atoms, 4×4×4 k-mesh): from 17 s (bands at 46 k-points) to 66 s (bands at 763 k-points) on 16 vCPUs (AMD EPYC), summing to 7.3 min.", "BoltzTraP2, band interpolation and Boltzmann transport (12 atoms, 7 bands, 815 irreducible k-points): 27 s on 4 vCPUs (Intel Xeon).", "BoltzTraP2, band interpolation and Boltzmann transport (12 atoms, 7 bands, 2,261 irreducible k-points): 2.4 min on 32 vCPUs (Intel Xeon).", "Together these used 3.2 vCPU-hours."]}}